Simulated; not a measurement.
{"material": "amorphous Hf₅₀Al₂₅La₂₅ oxynitride with 11% N", "nominal_atomic_percent": {"Al": 9.4, "Hf": 18.81, "La": 9.4, "N": 6.86, "O": 55.53}, "how_its_cells_were_made": "The learned potential PET-MAD-S 1.6 cooled 6 melts of about 101 atoms (starting temperature 4200 to 4500 K) at 92 to 99 K/ps, with its pressure corrected to DFT's, to 45% of their starting temperature, and then to 300 K in a few ps. VASP, in r²SCAN+rVV10 without spin, then relaxed each glass's atoms and volume at 0 K. Springs kept the hot anions from pairing. So fast a quench leaves more disorder than a real glass has, and the composition may really crystallise or unmix.", "cells": 6, "density": {"method": "The volume that VASP's r²SCAN+rVV10 gave after the learned potential's quench.", "known_error": "It was 4% from the measured density (root mean square) in 45 oxide glasses and dense films.", "g_per_cm3": 7.4}, "thermal_conductivity": {"method": "Calculated by the harmonic theory of Allen and Feldman, in r²SCAN+rVV10 without spin, by our plane-wave PAW DFT code. That relaxed each cell's atoms again at its volume, to 0.003 eV/Å, and found its force constants by perturbation theory, at 500 eV and Γ. They were interpolated to 4×4×4 wavevectors, with the long-ranged forces of the Born charges. A mode's diffusivity sums its couplings to the others by the heat flux, and we gave that sum's delta function a Gaussian's standard deviation of 1.1 to 1.2 meV, which is four spacings of the lower half of the modes. The modes have Bose–Einstein statistics, and the structure is frozen at every temperature. Anharmonicity, the long free paths of sound waves, any electrons' heat and a film's interfaces are left out.", "known_error": "It usually reads low, and it failed its check on films. For about 55 bulk oxide glasses at room temperature, it gave a median 0.8 of the measured value, and 0.65 to 1.1 for eight in ten. About a quarter of those were measured as diffusivities, which we multiplied by our own heat capacities. For 19 oxide and nitride films the median was 0.8 too, but that range was 0.5 to 1.6, and it predicted the changes between one laboratory's films no better than assuming none. In–Zn and In–Ga–Zn oxides read 0.45 to 0.75, and no oxide of Hf or Zr could be checked. Other temperatures are nearly unchecked, and the cold values can be much lower still, as Si₃N₄'s was at 100 K.", "numerical_tests": "In tests on three to fourteen oxide cells each, other k-points, a higher cutoff or HSE06 moved the value at 300 K by under 2%. Twice the atoms moved Al₂O₃'s by 2%, and SiO₂'s by −1 ± 8%. VASP's force constants, with our own sum, agreed within 3% in two cells.", "cautions": ["Some of these results are doubtful; see the notes after them."], "at_300_k_w_per_m_k": 0.774, "its_standard_error_over_the_cells": 0.01, "by_cell_at_300_k_w_per_m_k": {"1": 0.741, "2": 0.816, "3": 0.797, "4": 0.733, "5": 0.782, "6": 0.775}, "thermal_diffusivity_at_300_k_mm2_per_s": 0.329, "by_temperature_w_per_m_k": {"100 K": 0.386, "150 K": 0.529, "200 K": 0.638, "250 K": 0.717, "300 K": 0.774, "400 K": 0.845, "500 K": 0.885, "600 K": 0.909}, "notes_on_the_results": {"cautions": ["In cell 1, some interpolated modes away from Γ are imaginary, and are left out."]}}, "minimum_thermal_conductivity": {"method": "Cahill and Pohl's formula, for comparison, with the speeds of sound from Voigt's averages of VASP's r²SCAN+rVV10 elastic constants. For those a learned potential proposed how the ions follow a strain.", "known_error": "For about 75 oxides and nitrides, the value at 300 K was a median 1.0 times the measured one, and 0.7 to 1.6 for eight in ten. Such cells' Young's moduli average about a fifth under the measured ones, so the speeds are probably a tenth low.", "longitudinal_and_transverse_speeds_km_per_s": [4.9, 2.53], "at_300_k_w_per_m_k": 0.89, "at_high_temperature_w_per_m_k": 0.99}, "thermodynamics": {"method": "Our harmonic sums over the same r²SCAN+rVV10 modes of our DFT code, at constant volume.", "known_error": "They weren't checked against measurements. They leave out anharmonicity, expansion, the glass transition and the configurational entropy.", "heat_capacity_j_per_g_k": {"100 K": 0.136, "150 K": 0.2, "200 K": 0.251, "250 K": 0.29, "300 K": 0.318, "400 K": 0.355, "500 K": 0.376, "600 K": 0.389}, "vibrational_entropy_at_300_k_j_per_k_and_mole_of_atoms": 20.4, "zero_point_energy_mev_per_atom": 68.4}, "vibrations": {"method": "Our sums over the same harmonic r²SCAN+rVV10 modes and Allen–Feldman diffusivities of our DFT code, with the cells pooled. A participation ratio is 1 where all atoms share a mode's energy equally.", "known_error": "They weren't checked against measurements. In four cells of various glasses, VASP's wavenumbers agreed within about 5 cm⁻¹ (root mean square). So small a cell describes the lowest band poorly, and overstates a localised mode's participation ratio.", "columns": ["per cent of the modes", "their mean diffusivity in mm²/s", "per cent of the conductivity at 300 K", "their mean participation ratio at Γ", "per cent of the infrared intensity at Γ, by the Born charges of every cell"], "by_wavenumber_per_cm": {"0 to 50": [2.0, 0.795, 6.3, 0.17, 0.3], "50 to 100": [8.6, 0.468, 16.1, 0.22, 1.2], "100 to 150": [10.4, 0.372, 15.1, 0.25, 2.4], "150 to 200": [8.7, 0.307, 10.2, 0.32, 4.0], "200 to 250": [7.5, 0.248, 6.8, 0.37, 7.3], "250 to 300": [6.8, 0.276, 6.6, 0.35, 10.7], "300 to 350": [7.2, 0.302, 7.2, 0.36, 9.8], "350 to 400": [7.0, 0.322, 6.9, 0.35, 12.5], "400 to 450": [6.7, 0.314, 6.1, 0.34, 9.3], "450 to 500": [6.5, 0.294, 5.1, 0.31, 9.5], "500 to 550": [5.9, 0.289, 4.2, 0.3, 7.5], "550 to 600": [5.0, 0.28, 3.1, 0.28, 6.2], "600 to 650": [4.2, 0.276, 2.3, 0.27, 4.4], "650 to 700": [3.8, 0.244, 1.7, 0.22, 4.6], "700 to 750": [3.3, 0.191, 1.0, 0.19, 3.1], "750 to 800": [2.8, 0.18, 0.7, 0.13, 3.3], "800 to 850": [2.0, 0.155, 0.4, 0.09, 1.9], "850 to 900": [1.2, 0.087, 0.1, 0.06, 1.5], "900 to 950": [0.4, 0.055, 0.0, 0.04, 0.6], "950 to 1000": [0.1, 0.033, 0.0, 0.05, 0.1]}}, "dielectric_response": {"method": "Perturbation theory in r²SCAN+rVV10 by our DFT code, on a shifted 2×2×2 mesh, with the ions' part from the harmonic modes at Γ. One soft mode can dominate that part in a cell, so these are medians over every cell.", "known_error": "These weren't themselves checked against measurements. In 356 oxide cells both constants were a median 2% above those of a method in VASP, whose static constant erred by about 25% against measured oxides. That one was 1.6 to 1.8 times too high for five of nine films with much La or Zr, and only 0.4 to 0.6 of the four highest measured constants, those of Nb₂O₅, SrTa₂O₆, LaLuO₃ and a bismuth borate.", "electronic_dielectric_constant": 4.28, "static_dielectric_constant": 20.5, "mean_born_charges_e": {"Al": 2.87, "Hf": 4.73, "La": 4.19, "N": -2.88, "O": -2.43}}, "run_times": ["r²SCAN+rVV10 relaxation, perturbation theory with a field and Allen–Feldman sums in our DFT code, 6 runs (101 atoms): 549 to 1,179 s each on 16 vCPUs (AMD EPYC, Intel Xeon)."]}